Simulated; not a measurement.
{"formula": "Hf2FeRu", "space_group": "P4/mmm", "property": "optical response and colour of a metal", "method": {"name": "r²SCAN", "program": "dft", "known_error": "In our tests on 21 metals, its reflectance near 633 nm missed the measured one by 4 percentage points in the median, but by 19 to 28 in copper, TiN and AuAl₂, and in an earlier test by 38 in VN."}, "notes": ["The spectrum is that of independent particles, without local fields or spin–orbit coupling. The free electrons' damping isn't calculated, but taken as 0.1 eV. The transitions between bands are smeared by 0.1 eV, and their lifetimes, which would smooth peaks and dips, are left out.", "A reflectance is a flat surface's at normal incidence, and the colour is that of its mirror reflection in daylight. They and ε are means over polarisations. The film is free-standing and has that mean ε, and the sunlight is AM1.5G. The sphere is far smaller than the wavelength, and a value for a range is a mean over photon energy. The dip is the lowest clear local minimum from 390 to 750 nm, and its place is only rough.", "These are the figures of the magnetic order that is given, and can change much with that order. The plasma energy and colour can be far off if the moments are false.", "The lowest plasmon is taken as the first energy at which ε₁ rises through zero with an ε₂ under 2, or under 5 if that zero is sharp. The strongest peak of energy loss can lie far higher. Over 8 eV ε₁ often grazes zero, so the plasmon can be many eV wide, and another zero could have counted. Its energy hasn't been tested against measurement.", "The remaining notes are on the crystal's structure and ground state.", "r²SCAN puts the magnetic metals Cr, Fe and Co too low in energy beside many of their compounds, so one that has been made can seem unstable, most of all where that element is among its competing phases.", "r²SCAN can give a metal moments that are too large, or that the real one lacks, and can choose the wrong order."], "structure": {"cell": {"a": 3.195, "c": 6.343}, "sites": [["Hf", "2g", 0, 0, 0.2433], ["Fe", "1c", 0.5, 0.5, 0], ["Ru", "1d", 0.5, 0.5, 0.5]], "relaxed_in": "r²SCAN", "starting_structure": "a calculated one from the Alexandria database"}, "values": {"unscreened_plasma_energy_of_free_electrons_eV": 3.6, "least_unscreened_plasma_energy_over_polarisations_eV": 3.22, "polarisation_of_plasmon_and_onset": "across c", "lowest_plasmon_eV": 12.97, "interband_onset_eV": null, "reflectance_percent": {"450 nm": 49, "550 nm": 49, "633 nm": 49, "650 nm": 50}, "permittivity_at_633_nm": {"ε1": 7.9, "ε2": 20}, "dip_in_reflectance": {"wavelength_nm": 580, "reflectance_percent": 47}, "interband_ε2": {"0.5 eV": 45, "0.75 eV": 29, "1 eV": 31, "1.25 eV": 26, "1.5 eV": 23, "2 eV": 20, "3 eV": 19, "5 eV": 15}, "colour_CIELAB": {"L*": 75, "a*": 0, "b*": -1, "C*": 1}, "sunlight_absorbed_by_an_opaque_piece_percent": 47, "daylight_through_a_10_nm_film_percent": 22, "width_of_hyperbolic_range_eV": 0.0, "absorption_of_a_small_sphere_in_water_um2_per_um3": {"400 to 700 nm": 10, "700 to 1350 nm": 4.9}, "mean_interband_ε2_from_800_to_2500_nm": 30}, "ground_state": {"method": "r²SCAN", "program": "dft", "energy_above_hull_meV_per_atom": 34, "magnetic_order": "antiferromagnetic"}, "notes_on_the_results": {"notes": ["The free electrons' plasma energy is 3.60 eV (3.8 across c and 3.2 along c). The plasmon is given for light polarised across c, where the crystal conducts best. That polarisation's ε₁ first rises through zero at 0.82 eV, but with an ε₂ of 32 that is too damped to count as a plasmon. The lowest zero that is sharp, or has little loss, is the plasmon at 12.97 eV.", "For light polarised across c, the ε₂ of the transitions between bands is already over 1 at 0.3 eV, the lowest energy that is looked at, so no onset is given. A clear window, in which it stays under 1 just above the plasmon, is looked for only where the plasmon lies under 5 eV.", "At 633 nm, depending on the polarisation, it reflects 49% across c and 51% along c, a contrast of 2 points.", "The absorption of a small sphere of it in water has no strong, clear peak between 0.5 and 5 eV, but rises to 36 μm² per μm³ by 5 eV. The sphere's plasmon needs ε₁ near −3.5 and a small ε₂.", "From 3.94 eV to 4.62 eV, ε₁ is negative for one polarisation and positive for another, and that is the widest of several such stretches. But to count as hyperbolic it has to be larger in size than ε₂ in both, and no such range is 0.05 eV wide. Within that stretch it comes nearest at 4.53 eV, where ε is −1.1 + 13i across c and 1.1 + 14i along c."]}, "run_times": {"this_property": ["r²SCAN single point with independent-particle optics (8 atoms, 1,734 k-points, 867-point k-mesh for the optics, 165 bands, k·p interpolation between the k-points, spin-polarised): 2.0 min on 16 vCPUs (AMD EPYC)."]}}